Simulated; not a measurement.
{"formula": "VWO4", "space_group": "I4_1md", "property": "surface energy and band edges", "of": {"face": "(1 1 0)", "termination": "2 O, with VW at 0.91 Å beneath it as cut"}, "method": {"name": "r²SCAN+U (U = 1 eV on V and 3 eV on W) on a slab, with HSE06 for the band edges that are marked so", "program": "dft", "known_error": "Magnets with a gap are untested, and on ten faces of other crystals ionisation energies were on average 0.8 eV too low in r²SCAN and 0.4 eV off in HSE06, and up to 1.7 and 1.1 too low. No slab in those tests had a U."}, "notes": ["Those differ slightly, which adds to the error of any difference between the runs, and can by itself fail a check.", "The slab was started in the crystal's magnetic order, and no other was tried at the face.", "The moments are sizes, for each element's outermost atoms, however deep those lie. Each is within a sphere whose radius is about 0.4 of its atom's shortest bond, so a change in that bond at the face changes the value by that alone.", "The cut breaks 7.0 V–O (1.98 Å) and 7.0 W–O (1.91 Å) bonds per nm², for the two new faces together.", "The slab is bare and stoichiometric. A learned potential (PET-OMat) chose its cut and starting positions, from which r²SCAN+U relaxed it, with its middle held. A reconstruction may have been missed.", "The values leave out spin–orbit coupling.", "The remaining notes are on the crystal's structure and ground state.", "The gap in r²SCAN+U may be too narrow, but a U on Mo or W can also open a gap in a crystal that is really a metal.", "The magnetic orders were compared without spin–orbit coupling, which is strong on W, and can change which is lowest.", "r²SCAN+U can choose the wrong magnetic order, or give one to a crystal that really has none."], "caution": "Some of these results are doubtful; see the notes after them.", "values": {"surface_energy_J_per_m2": 1.26, "ionisation_energy_eV": 5.58, "electron_affinity_eV": 5.02, "ionisation_energy_hse06_eV": 5.65, "electron_affinity_hse06_eV": 4.73, "gap_at_face_eV": 0.56, "tensile_surface_stress_averaged_over_directions_N_per_m": 2.4, "outer_atoms_move_out_from_slab_middle_A": {"O": {"least": 0.08, "greatest": 0.21}}, "moment_within_spheres_of_topmost_atoms_μB": {"V": 1.49, "W": 0.35}, "their_moment_within_spheres_in_the_crystal_μB": {"V": 1.56, "W": 0.5}}, "structure": {"cell": {"a": 6.457, "c": 6.288}, "sites": [["V", "4a", 0, 0, 0], ["W", "4a", 0, 0, 0.4857], ["O", "8b", 0, 0.2037, 0.7487], ["O", "8b", 0, 0.194, 0.2487]], "relaxed_in": "r²SCAN+U (U = 1 eV on V and 3 eV on W)", "starting_structure": "a calculated one from the Alexandria database", "slab": {"atoms": 60, "thickness_A": 22.8, "surface_cell": {"a": 5.54, "b": 5.54, "gamma": 110.9}}}, "ground_state": {"method": "r²SCAN+U", "program": "dft", "energy_above_hull_meV_per_atom": 22, "magnetic_order": "ferromagnetic"}, "notes_on_the_results": {"notes": ["In HSE06 the crystal and the slab may have their open shells in different states, so its band edges are less sure.", "In the slab's middle, the orbitals that have a U started from the crystal's own filling. Near its faces they went on from a thinner slab's, which had started from that too. The free atoms were slightly shaken. Some or all of the outer V and W ions ended in another filling than the crystal's. The outer ions' other fillings weren't searched, and one may lie lower.", "The remaining notes are on the crystal's structure and ground state.", "The crystal lies 22 meV per atom above another structure of this formula, one built by analogy with a form of CrWO₄, in space group Cmmm.", "The gap depends on the magnetic order: on the k-points of the final runs in r²SCAN+U, an order with opposed spins at +3.9 meV per V or W atom has a gap about 0.5 eV wider than the given order's."]}, "run_times": {"this_property": ["The learned potential PET-OMat, first guess at the structure, which DFT may not use (12 atoms): 9 s on 4 vCPUs (Intel Xeon).", "The learned potential PET-OMat, screening and relaxations of candidate slabs, 3 runs (at most 96 atoms): from 63 s (1 face) to 6.6 min (13 faces) on 16 vCPUs, summing to 10 min.", "r²SCAN+U relaxation in a fixed cell, 15 runs (spin-polarised): from 28 s (12 atoms, 275 k-points, 5 steps) to 22 min (24 atoms, 810 k-points, 17 steps) on 16 vCPUs (AMD EPYC), summing to 83 min.", "r²SCAN+U relaxation in a fixed cell (120 atoms, 24 k-points, spin-polarised, cell with vacuum, 8 steps): 15 min on 32 vCPUs (Intel Xeon).", "r²SCAN+U single point, 3 runs (12 atoms, spin-polarised): from 36 s (288 k-points) to 64 s (275 k-points) on 4 vCPUs (AMD EPYC), summing to 2.4 min.", "r²SCAN+U single point, 15 runs (spin-polarised): from 19 s (24 atoms, 160 k-points) to 22 min (120 atoms, 20 k-points, cell with vacuum) on 16 vCPUs, summing to 53 min.", "r²SCAN+U single point (120 atoms, 54 k-points, spin-polarised, cell with vacuum): 8.8 min on 32 vCPUs (AMD EPYC).", "r²SCAN+U single point with band energies, 2 runs (spin-polarised, cell with vacuum): 3.3 min (72 atoms, 25 k-points, bands at 20 k-points) and 3.5 min (60 atoms, 36 k-points, bands at 38 k-points) on 16 vCPUs (AMD EPYC).", "r²SCAN+U single point with band energies, 2 runs (12 atoms, bands at 1 k-point, spin-polarised): 10 s (4×4×4 k-mesh) and 18 s (192 k-points) on 4 vCPUs (AMD EPYC).", "HSE06 single point with band energies (12 atoms, 4×4×4 k-mesh, bands at 1 k-point, spin-polarised): 33 s on 16 vCPUs (AMD EPYC).", "PBEsol+U single point, 2 runs (12 atoms, 3×3×3 k-mesh, spin-polarised): 6 s each on 4 vCPUs (AMD EPYC).", "PBEsol+U search for the lowest filling of the orbitals (12 atoms, 3×3×3 k-mesh, spin-polarised, light settings): 42 s on 4 vCPUs (AMD EPYC).", "HSE06 single point with band energies (12 atoms, 4×4×4 k-mesh, bands at 1 k-point, spin-polarised): 59 s on 16 vCPUs (AMD EPYC).", "HSE06 single point, 3 runs (spin-polarised, cell with vacuum): from 45 min (36 atoms, 9 k-points) to 1.9 h (36 atoms, 16 k-points) on 16 vCPUs (AMD EPYC), summing to 4.1 h.", "r²SCAN+U single point (60 atoms, 36 k-points, spin-polarised, cell with vacuum): 37 min on 16 vCPUs (AMD EPYC).", "r²SCAN+U single point, 2 runs (spin-polarised, cell with vacuum): 72 min (60 atoms, 100 k-points) and 2.9 h (120 atoms, 54 k-points) on 32 vCPUs.", "HSE06 single point, with its SCF unconverged (36 atoms, 16 k-points, spin-polarised, cell with vacuum): 4.8 min on 16 vCPUs (AMD EPYC).", "HSE06 single point, unfinished (72 atoms, 12 k-points, spin-polarised, cell with vacuum): 6.3 h on 32 vCPUs (AMD EPYC).", "Together these used 464 vCPU-hours.", "These runs were for 4 cuts of its faces together."]}}